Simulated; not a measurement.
{"material": "HfO2 with Bi on 6.25% of the cation sites and compensating vacancies on 1.56% of the O sites, stress-free", "series": ["HfO2 with 2 X on cation sites and 1 anion vacancy, in a cell of 32 formula units, stress-free: the element X changes", "Fluorite oxides with 2 Bi on cation sites and 1 anion vacancy, in a cell of 32 formula units, stress-free: the host changes", "HfO2 with 2n Bi on cation sites and n anion vacancies, in a cell of 32 formula units, stress-free: the number n changes"], "method": "Plane-wave PAW DFT in our DFT code, with static nuclei, in a neutral periodic cell of 32 formula units, Hf30Bi2O63. Structures were searched with the learned potential PET-MAD, which also proposed the steps, and relaxed on r²SCAN+rVV10's forces at the k-point (¼, ¼, ¼). Values in r²SCAN, PBEsol and LDA are each relaxed again in that functional, on its own lattice, and HSE06's are single points on the r²SCAN+rVV10 structures. Energies, gaps and charges are taken on four k-points that include Γ, after a search for lower electronic states, which also tries spin in the main method, and in the others if the gap is narrow. A gap is between the last filled and the first empty level there, a defect's included. The smooth cutoff is centred at 570 eV, or 510 eV in HSE06. The cell's edges are free and its angles held. The polar phase's long axis is a, its polar and spacer layers alternate along b, and its polar axis is c. Space groups are those of the pure oxides. The starting state was tested for a plateau by relaxing its atoms further, towards 0.001 eV/Å, and then its cell if they moved, and any fall of over 0.5 meV per formula unit was kept. The reversed states and any minimum on a route weren't tested so. The cations are in one fixed quasi-random arrangement. Coordinations are Hoppe's effective ones, with their weighted bond lengths. The dopants' and vacancies' sites aren't searched again in the reversed state, so it can differ in energy. Uniform reversal is a climbing elastic band on which the rows of anions along c are held in step, as is the ions' net shift along a and b. The atoms are otherwise free. A barrier is its top over the starting state. That top wasn't tested for a second unstable direction, so a lower way may lie beside it. The polarisation is half the charge that a reversal moves along c, by Berry phases. Those phases, and the images' and the reversed state's energies, are at (¼, ¼, ¼). The steepest slope is the field along c at which the band's own path would run downhill throughout. Nothing is relaxed in a field, so it only estimates the intrinsic coercive field. Real films switch by nuclei and moving walls, at lower fields. The free path holds no atoms, and its barrier depends on the cell's size. It was searched with PET-MAD, on which its way between the saddles rests. The other methods have only the saddle that is highest in the main one.", "known_errors": ["The checks against measurements give mean differences, for r²SCAN+rVV10 unless another method is named. Our marks were set beforehand. A value's is in brackets, and changes between compositions or stresses have to be within 50% of their size, with 80% going the right way.", "The polarisation by the tetragonal route, against spontaneous ones inferred from Y-doped HfO2 films: 12% off on 3 values (mark 20%). This met our marks.", "That polarisation, against √3 times the remanent one of (111) HfO2 films with Ce, Y or Zr: 2.1 times as large on 5 values (mark 20%); the changes are 46% off; 2 of 2 go the right way. This missed our marks. A remanent value counts only the part of a film that is polar and switches.", "The steepest slope of a uniform reversal's energy against its polarisation, on the route where it's least, against the coercive fields along c of (111) HfO2 films with Ce, Y or Zr: 7.7 times as large on 5 values (mark 50%). This missed our marks. Films switch by nuclei and moving walls.", "Barriers have no measured values. Other dopants weren't checked, nor the effects of vacancies or strain.", "VASP's r²SCAN+rVV10 differs by 4% on 22 barriers (of 74 meV per formula unit on average).", "In undoped crystals, on 24 barriers (of 106 meV per formula unit on average), the differences from the RPA are 5% for r²SCAN+rVV10, 7% for r²SCAN, 5% for PBEsol, 9% for LDA and 12% for HSE06.", "The free path is searched twice, the second time harder, and the lower sound one is kept. ", "Our DFT code warns that the Berry phases' mesh is coarse, but 2×2×4 k-points changed 15 polarisations by 0.3% at most.", "Another quasi-random arrangement of the dopants changed 48 uniform barriers by 11% on average, and 37 meV per formula unit at most."], "starting_state": {"r²SCAN+rVV10": {"a_b_c_A": [5.265, 5.034, 5.077], "volume_per_cation_site_A3": 33.64, "by_element": {"Bi": {"coordination": 6.1, "bond_A": 2.302, "bader_charge_e": 1.99}, "Hf": {"coordination": 6.7, "bond_A": 2.13, "bader_charge_e": 2.73}, "O": {"coordination": 3.4, "bond_A": 2.134, "bader_charge_e": -1.36}}, "mean_anion_shifts_from_fluorite_A": {"tetragonal_along_a": 0.353, "polar_along_c": 0.275, "antipolar_along_c": 0.283}}, "gap_eV": {"r²SCAN+rVV10": 2.93, "HSE06": 3.69}}, "uniform_reversal": {"by the tetragonal structure": {"motion": "The threefold oxygens go back through their fluorite sites, and the same layers end polar.", "barrier_meV_per_formula_unit": {"r²SCAN+rVV10": 87.0, "r²SCAN": 84.8, "PBEsol": 79.5, "LDA": 79.4, "HSE06": 80.5}, "polarisation_uC_per_cm2": {"r²SCAN+rVV10": 48.2, "r²SCAN": 46.3, "PBEsol": 48.5, "LDA": 50.8}, "steepest_slope_as_a_field_there_and_back_MV_per_cm": {"r²SCAN+rVV10": [16.9, 11.9], "r²SCAN": [15.4, 11.3], "PBEsol": [16.3, 11.7], "LDA": [16.8, 11.6]}, "reversed_state's_energy_meV_per_formula_unit": {"r²SCAN+rVV10": 48.0, "r²SCAN": 46.9, "PBEsol": 42.6, "LDA": 43.6}, "r²SCAN+rVV10": {"tetragonal_minimum": "a distorted one, in which only 23% of the Hf and Zr that could have eight bonds keep them", "anions'_mean_travel_against_the_cations_A": 0.529, "effective_charge_of_an_anion_over_that_travel_e": -1.94, "images": {"charge_switched_uC_per_cm2": [0.0, 6.6, 13.4, 21.0, 29.5, 36.3, 41.1, 48.8, 60.9, 71.2, 81.2, 89.3, 96.4], "energy_meV_per_formula_unit": [0.0, 10.7, 34.0, 56.0, 65.1, 61.0, 55.7, 63.5, 79.6, 87.1, 77.0, 57.6, 48.0], "largest_force_left_eV_per_A": 0.04}}, "top": {"r²SCAN+rVV10": {"a_b_c_A": [5.223, 5.084, 5.084], "volume_per_cation_site_A3": 33.75, "by_element": {"Bi": {"coordination": 6.4, "bond_A": 2.315, "bader_charge_e": 2.01}, "Hf": {"coordination": 6.3, "bond_A": 2.124, "bader_charge_e": 2.73}, "O": {"coordination": 3.2, "bond_A": 2.131, "bader_charge_e": -1.36}}, "mean_anion_shifts_from_fluorite_A": {"tetragonal_along_a": 0.294, "polar_along_c": -0.109, "antipolar_along_c": -0.077}}, "gap_eV": {"r²SCAN+rVV10": 2.97, "HSE06": 3.75}}}, "with the layers changing roles": {"motion": "The spacer layers turn polar as the polar ones turn into spacers. Halfway is the Pbcn structure, or the tetragonal one where the antipolar shift vanishes.", "barrier_meV_per_formula_unit": {"r²SCAN+rVV10": 85.4, "r²SCAN": 61.1, "PBEsol": 81.2, "HSE06": 50.3}, "HSE06_along_the_band": {"about": "The r²SCAN+rVV10 top is image 8, where the start is 0. HSE06 was run on each inner image whose r²SCAN+rVV10 energy over the start is positive and exceeds 80% of HSE06's at that top, and its highest counts as its top. Its own path wasn't relaxed.", "energy_by_image_meV_per_formula_unit": {"2": 25.0, "3": 32.9, "4": 25.5, "5": 15.1, "6": 15.4, "7": 30.0, "8": 46.2, "9": 50.3, "10": 43.2, "11": 28.4}}, "polarisation_uC_per_cm2": {"r²SCAN+rVV10": 48.7, "r²SCAN": 46.4, "PBEsol": 49.0, "LDA": 51.6}, "steepest_slope_as_a_field_there_and_back_MV_per_cm": {"r²SCAN+rVV10": [14.4, 11.4], "r²SCAN": [13.0, 8.6], "PBEsol": [14.2, 10.8]}, "reversed_state's_energy_meV_per_formula_unit": {"r²SCAN+rVV10": 27.4, "r²SCAN": 26.1, "PBEsol": 26.0, "LDA": 28.1}, "no_field": "In LDA the band takes another way, or is too irregular for one.", "antipolar_shift_near_halfway_A": {"r²SCAN+rVV10": 0.36, "r²SCAN": 0.37, "PBEsol": 0.36, "LDA": 0.04}, "r²SCAN+rVV10": {"anions'_mean_travel_against_the_cations_A": 0.54, "effective_charge_of_an_anion_over_that_travel_e": -1.92, "images": {"charge_switched_uC_per_cm2": [0.0, 9.8, 20.3, 30.1, 37.4, 43.0, 47.8, 52.7, 60.4, 68.1, 77.4, 88.0, 97.5], "energy_meV_per_formula_unit": [0.0, 14.6, 45.8, 67.1, 71.2, 69.7, 71.4, 79.7, 85.4, 80.3, 62.9, 38.2, 27.4], "largest_force_left_eV_per_A": 0.06}}, "top": {"r²SCAN+rVV10": {"a_b_c_A": [5.502, 5.022, 5.141], "volume_per_cation_site_A3": 35.52, "by_element": {"Bi": {"coordination": 5.7, "bond_A": 2.288, "bader_charge_e": 1.99}, "Hf": {"coordination": 5.8, "bond_A": 2.087, "bader_charge_e": 2.73}, "O": {"coordination": 2.9, "bond_A": 2.096, "bader_charge_e": -1.36}}, "mean_anion_shifts_from_fluorite_A": {"tetragonal_along_a": 0.46, "polar_along_c": -0.065, "antipolar_along_c": 0.309}}, "gap_eV": {"r²SCAN+rVV10": 3.16, "HSE06": 3.95}}}, "across the cation planes": {"motion": "The threefold oxygens go on through a plane of cations, by the Pbcm structure. That moves charge the opposite way to the other two routes.", "barrier_meV_per_formula_unit": {"r²SCAN+rVV10": 158.7, "r²SCAN": 171.0, "PBEsol": 158.5, "LDA": 155.2, "HSE06": 187.4}, "polarisation_uC_per_cm2": {"r²SCAN+rVV10": 67.6, "r²SCAN": 69.0, "PBEsol": 67.4, "LDA": 67.0}, "steepest_slope_as_a_field_there_and_back_MV_per_cm": {"r²SCAN+rVV10": [18.7, 16.5], "r²SCAN": [19.6, 17.4], "PBEsol": [19.1, 16.8], "LDA": [19.6, 17.0]}, "reversed_state's_energy_meV_per_formula_unit": {"r²SCAN+rVV10": 1.6, "r²SCAN": 2.1, "PBEsol": 1.7, "LDA": 1.3}, "r²SCAN+rVV10": {"anions'_mean_travel_against_the_cations_A": 0.695, "effective_charge_of_an_anion_over_that_travel_e": -2.08, "images": {"charge_switched_uC_per_cm2": [0.0, 7.7, 18.2, 31.5, 47.8, 66.4, 84.7, 101.5, 116.2, 127.6, 135.2], "energy_meV_per_formula_unit": [0.0, 10.2, 44.8, 95.4, 140.5, 158.7, 140.8, 94.9, 44.3, 11.4, 1.6], "largest_force_left_eV_per_A": 0.05}}, "top": {"r²SCAN+rVV10": {"a_b_c_A": [5.285, 4.982, 4.997], "volume_per_cation_site_A3": 32.9, "by_element": {"Bi": {"coordination": 5.9, "bond_A": 2.306, "bader_charge_e": 1.98}, "Hf": {"coordination": 6.2, "bond_A": 2.115, "bader_charge_e": 2.71}, "O": {"coordination": 3.1, "bond_A": 2.11, "bader_charge_e": -1.35}}, "mean_anion_shifts_from_fluorite_A": {"tetragonal_along_a": 0.362, "polar_along_c": 0.608, "antipolar_along_c": 0.608}}, "gap_eV": {"r²SCAN+rVV10": 3.1, "HSE06": 3.87}}}}, "easiest_uniform_route": {"r²SCAN+rVV10": "with the layers changing roles or by the tetragonal structure (within 2 meV)", "r²SCAN": "with the layers changing roles", "PBEsol": "by the tetragonal structure or with the layers changing roles (within 2 meV)", "HSE06": "with the layers changing roles"}, "lowest_free_path_found": {"search": "PET-MAD relaxed 14 paths, towards 3 reversed states. The one that was kept, by its r²SCAN+rVV10 top, began as the route across the cation planes, taken by single rows of oxygen. It has 8 high summits in PET-MAD, of which r²SCAN+rVV10 refined 1.", "barrier_meV_per_formula_unit": {"r²SCAN+rVV10": 50.9, "r²SCAN": 56.8, "PBEsol": 50.4, "LDA": 48.1}, "PET-MAD": {"deepest_well_on_the_way_under_both_polar_states_meV_per_formula_unit": 9}, "r²SCAN+rVV10": {"barrier_eV_per_cell": 1.63, "barrier_over_the_lowest_uniform_one": 0.6, "rows_of_oxygen_at_the_top": {"under a fifth of the way": 4, "on their way": 4, "over four fifths of the way": 0}}, "top": {"r²SCAN+rVV10": {"a_b_c_A": [5.247, 5.005, 5.069], "volume_per_cation_site_A3": 33.28, "by_element": {"Bi": {"coordination": 5.9, "bond_A": 2.31, "bader_charge_e": 1.99}, "Hf": {"coordination": 6.6, "bond_A": 2.13, "bader_charge_e": 2.72}, "O": {"coordination": 3.3, "bond_A": 2.131, "bader_charge_e": -1.36}}, "mean_anion_shifts_from_fluorite_A": {"tetragonal_along_a": 0.351, "polar_along_c": 0.481, "antipolar_along_c": 0.486}}, "gap_eV": {"r²SCAN+rVV10": 3.01, "HSE06": 3.78}}}, "changes": {"from": "HfO2, stress-free", "the barrier to uniform reversal by the tetragonal structure, in meV per formula unit": {"r²SCAN+rVV10": 1.4, "r²SCAN": 0.2, "PBEsol": -0.3, "LDA": 0.5, "HSE06": 0.3, "methods_agree_on_the_sign": "too close to tell"}, "the barrier to uniform reversal with the layers changing roles, in meV per formula unit": {"r²SCAN": -4.4, "HSE06": -1.7, "methods_agree_on_the_sign": "too close to tell among these, but there is no value in LDA"}, "the barrier to uniform reversal across the cation planes, in meV per formula unit": {"r²SCAN+rVV10": -9.0, "r²SCAN": -11.0, "PBEsol": -12.0, "LDA": -11.0, "HSE06": -12.7, "methods_agree_on_the_sign": "yes"}, "the barrier on the lowest free path found, in meV per formula unit": {"r²SCAN+rVV10": -10.0, "r²SCAN": -8.6, "PBEsol": -9.6, "LDA": -11.6, "methods_agree_on_the_sign": "yes"}, "the polarisation that reverses by the tetragonal structure, in μC/cm²": {"r²SCAN+rVV10": -5.7, "r²SCAN": -5.9, "PBEsol": -5.9, "LDA": -6.1, "methods_agree_on_the_sign": "yes"}, "the polarisation that reverses across the cation planes, in μC/cm²": {"r²SCAN+rVV10": -0.6, "r²SCAN": -0.3, "PBEsol": -0.3, "LDA": -0.4, "methods_agree_on_the_sign": "too close to tell"}}, "r²SCAN+rVV10_structure_at_the_top_with_the_layers_changing_roles": {"cell_A": [[11.003, 0.0, 0.0], [0.0, 10.045, 0.0], [0.0, 0.0, 10.283]], "fractional_positions": {"Bi": "0.0169 0.9978 0.0279; 0.2348 0.4897 0.2636", "Hf": "0.0274 0.0038 0.5138; 0.9680 0.2578 0.2737; 0.9771 0.2548 0.7692; 0.0215 0.5036 0.0143; 0.0267 0.4957 0.5219; 0.9823 0.7459 0.2685; 0.9677 0.7566 0.7689; 0.2330 0.0053 0.2755; 0.2224 0.9917 0.7665; 0.2591 0.2346 0.9900; 0.2812 0.2579 0.5308; 0.2260 0.5110 0.7711; 0.2683 0.7649 0.0324; 0.2827 0.7538 0.5190; 0.5117 0.0039 0.0321; 0.5334 0.9998 0.5297; 0.4864 0.2480 0.2843; 0.4856 0.2564 0.7807; 0.5191 0.5076 0.0164; 0.5266 0.5014 0.5272; 0.4825 0.7565 0.2726; 0.4736 0.7605 0.7815; 0.7311 0.0070 0.2666; 0.7280 0.9844 0.7838; 0.7709 0.2501 0.0150; 0.7718 0.2526 0.5273; 0.7179 0.4986 0.2721; 0.7277 0.4987 0.7728; 0.7690 0.7558 0.0261; 0.7778 0.7481 0.5138", "O": "0.1789 0.1128 0.1163; 0.0727 0.1063 0.3465; 0.1802 0.1091 0.6056; 0.1014 0.1368 0.8658; 0.0722 0.3752 0.1612; 0.1588 0.3676 0.4278; 0.0894 0.3818 0.6728; 0.1659 0.3910 0.9209; 0.1682 0.6112 0.0985; 0.0832 0.6024 0.3573; 0.1774 0.6137 0.6059; 0.0688 0.6093 0.8501; 0.1147 0.8573 0.1780; 0.1766 0.8915 0.4308; 0.0761 0.8901 0.6737; 0.1570 0.8669 0.9081; 0.4136 0.1641 0.1172; 0.3319 0.1479 0.3673; 0.4365 0.1483 0.6152; 0.3368 0.1317 0.8524; 0.4143 0.3773 0.4213; 0.3420 0.3769 0.6809; 0.4073 0.3664 0.9368; 0.4196 0.6477 0.1120; 0.3299 0.6558 0.3558; 0.4271 0.6432 0.6164; 0.3248 0.6467 0.8687; 0.3545 0.8932 0.1667; 0.4256 0.8747 0.4230; 0.3387 0.8742 0.6702; 0.4022 0.8827 0.9214; 0.6587 0.1225 0.1168; 0.5831 0.1080 0.3656; 0.6834 0.1037 0.6185; 0.5794 0.1083 0.8694; 0.5579 0.3977 0.1780; 0.6568 0.3700 0.4147; 0.5931 0.3738 0.6668; 0.6532 0.3763 0.9180; 0.6671 0.6124 0.1121; 0.5795 0.6167 0.3702; 0.6803 0.6044 0.6092; 0.5733 0.6073 0.8535; 0.5937 0.8831 0.1698; 0.6753 0.8850 0.4193; 0.5863 0.8772 0.6751; 0.6427 0.8684 0.9240; 0.8988 0.1453 0.1258; 0.8273 0.1397 0.3706; 0.9316 0.1482 0.6062; 0.8310 0.1391 0.8573; 0.8194 0.3739 0.1673; 0.9074 0.3777 0.4207; 0.8390 0.3738 0.6708; 0.9090 0.3714 0.9187; 0.9225 0.6462 0.1061; 0.8292 0.6364 0.3543; 0.9265 0.6399 0.6106; 0.8223 0.6376 0.8681; 0.8422 0.8719 0.1760; 0.9284 0.8590 0.4260; 0.8287 0.8655 0.6665; 0.8802 0.8771 0.9045"}}, "notes_on_the_results": {"doubts": ["In LDA the band with the layers changing roles settled on another way than in r²SCAN+rVV10, so its top (67.9 meV per formula unit) isn't counted as this route's barrier."]}, "run_times": ["tighter r²SCAN+rVV10 relaxations of the phases in our DFT code, 16 runs (95 atoms): 67 to 869 s each on 8 vCPUs (AMD EPYC, Intel Xeon).", "one route's r²SCAN+rVV10 relaxations and elastic bands in our DFT code, with starts and steps from PET-MAD, 4 runs (95 atoms): 1,055 to 2,569 s each on 8 vCPUs (AMD EPYC, Intel Xeon).", "a search for paths with PET-MAD, and its r²SCAN+rVV10 saddles in our DFT code, 2 runs (95 atoms): 1,081 to 2,025 s each on 16 vCPUs (Intel Xeon 6975P-C, Intel Xeon Platinum 8375C).", "r²SCAN+rVV10 single points in our DFT code, with a search for lower electronic states and Bader charges (95 atoms): 3,731 s on 16 vCPUs (Intel Xeon).", "the phases, bands and saddle relaxed again in r²SCAN, in our DFT code, with steps from PET-MAD (95 atoms): 1,411 s on 8 vCPUs (AMD EPYC).", "tighter r²SCAN relaxations of the phases in our DFT code (95 atoms): 525 s on 8 vCPUs (Intel Xeon).", "r²SCAN single points in our DFT code, with a search for lower electronic states (95 atoms): 350 s on 16 vCPUs (AMD EPYC 9R45).", "the phases, bands and saddle relaxed again in PBEsol, in our DFT code, with steps from PET-MAD (95 atoms): 4,311 s on 8 vCPUs (Intel Xeon).", "tighter PBEsol relaxations of the phases in our DFT code (95 atoms): 374 s on 8 vCPUs (Intel Xeon).", "PBEsol single points in our DFT code, with a search for lower electronic states (95 atoms): 94 s on 16 vCPUs (AMD EPYC).", "the phases, bands and saddle relaxed again in LDA, in our DFT code, with steps from PET-MAD (95 atoms): 1,634 s on 8 vCPUs (AMD EPYC).", "tighter LDA relaxations of the phases in our DFT code (95 atoms): 740 s on 8 vCPUs (Intel Xeon).", "LDA single points in our DFT code, with a search for lower electronic states (95 atoms): 83 s on 16 vCPUs (AMD EPYC).", "HSE06 single points in our DFT code, with a search for lower electronic states, 2 runs (95 atoms): 82 to 103 s each on one H100.", "r²SCAN+rVV10 single points in our DFT code, with a search for lower electronic states and Berry phases (95 atoms): 2,077 s on 16 vCPUs (Intel Xeon 6975P-C).", "r²SCAN single points in our DFT code, with a search for lower electronic states and Berry phases (95 atoms): 1,012 s on 16 vCPUs (AMD EPYC).", "PBEsol single points in our DFT code, with a search for lower electronic states and Berry phases (95 atoms): 598 s on 16 vCPUs (Intel Xeon 6975P-C).", "LDA single points in our DFT code, with a search for lower electronic states and Berry phases (95 atoms): 578 s on 16 vCPUs (AMD EPYC 9R45).", "r²SCAN+rVV10 single points in our DFT code, with a search for lower electronic states, 2 runs (95 atoms): 220 to 593 s each on 16 vCPUs (AMD EPYC, Intel Xeon)."]}